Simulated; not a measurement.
{"formula": "HfGeF6", "space_group": "Fm-3m", "property": "relaxed structure and formation energy", "method": {"name": "r²SCAN", "program": "dft", "known_error": "On oxides and halides in our tests, it missed measured formation enthalpies by 0.07 eV per atom and volumes by 1% on average. Its competing phases and elements may have used any of our builds. Put on one zero, their energies agreed within 0.13 meV per atom in nine of ten, but about one magnetic run in fifty ended in another state."}, "notes": ["A learned potential took the relaxation's first steps, and DFT finished it. No distortion of lower symmetry was looked for, except any that an order of spins or orbitals brings, so the crystal may be unstable against one.", "The values with spin–orbit coupling rest on a further run, with no atom moved. All the others leave it out.", "The hull is built from a list of measured and predicted phases of these elements, in the same method. Most of those were relaxed by a learned potential and then loosely by DFT, which in a few left the potential's cell as it was.", "In our tests the cohesive energies of 22 transition metals missed by 0.4 eV per atom on average, and a compound carries its elements' errors in proportion.", "The formation energy is relative to hcp Hf, diamond Ge and F₂ molecules.", "Our list of phases has no other structure of this formula, so none was compared.", "The gap of a halide in r²SCAN is typically 25 to 35% too narrow, by our tests."], "structure": {"cell": {"a": 8.48}, "sites": [["Hf", "4a", 0, 0, 0], ["Ge", "4b", 0.5, 0.5, 0.5], ["F", "24e", 0.2363, 0, 0]], "relaxed_in": "r²SCAN", "before_relaxation": {"source": "a calculated one, made by putting other elements into a structure from the Materials Project or the Crystallography Open Database and relaxing it with the learned potential PET-OMat", "space_group": "Fm-3m", "cell": {"a": 8.537}, "sites": [["Hf", "4a", 0, 0, 0], ["Ge", "4b", 0.5, 0.5, 0.5], ["F", "24e", 0.2355, 0, 0]]}}, "values": {"formation_energy_eV_per_atom": -3.252, "energy_above_hull_meV_per_atom": 116, "cohesive_energy_eV_per_atom": 5.19, "band_gap_eV": 5.26, "gap_is_direct": true, "least_direct_gap_eV": 5.26, "density_g_per_cm3": 3.98, "volume_Å3_per_atom": 19.06, "magnetic_order": "none", "formation_energy_with_spin_orbit_eV_per_atom": -3.249, "band_gap_with_spin_orbit_eV": 5.21, "least_direct_gap_with_spin_orbit_eV": 5.21, "dimensions_of_bonding": 3, "is_polar": false, "nearest_neighbours_Å": {"Hf–F": 2.0, "Ge–F": 2.24}, "neighbours": {"Hf": "6 F at 2.00 Å [HfF₆ octahedron]", "Ge": "6 F at 2.24 Å [GeF₆ octahedron]", "F": "1 Hf at 2.00 Å and 1 Ge at 2.24 Å (Hf–F–Ge 180°)"}, "lowest_mixture_of_other_formulas": [{"formula": "HfF4", "space_group": "P4_2/m", "share_of_atoms": 0.625, "formation_energy_eV_per_atom": -4.076, "structure_is_by_analogy": true}, {"formula": "Ge5F12", "space_group": "P2_1/c", "share_of_atoms": 0.354, "formation_energy_eV_per_atom": -2.316, "structure_is_from": "the Materials Project"}, {"formula": "Ge", "share_of_atoms": 0.021}], "energy_above_that_mixture_meV_per_atom": 116}, "notes_on_the_results": {"notes": ["Through its 6 F, Hf shares corners with 6 Ge. Through its 6 F, Ge shares corners with 6 Hf.", "The HfF₄ in the mixture lies 6 meV per atom below a measured form, which is in space group C2/c (COD 1539700).", "The relaxed crystal is itself among the listed phases, one from Alexandria.", "No moments survive from a start with parallel spins.", "The band gap is direct, at L."]}, "run_times": {"relaxation_and_ground_state": ["r²SCAN single point, 2 runs (8 atoms, 4×4×4 k-mesh): 5 s and 7 s (spin-polarised) on 4 vCPUs (AMD EPYC).", "r²SCAN relaxation, 2 runs (8 atoms): 8 s (4×4×4 k-mesh, 5 steps) and 8 s (7×7×7 k-mesh, 2 steps) on 4 vCPUs (AMD EPYC).", "r²SCAN single point with band energies, 2 runs (8 atoms, 4×4×4 k-mesh): 6 s (bands at 12 k-points) and 7 s (bands at 33 k-points) on 4 vCPUs (AMD EPYC).", "r²SCAN+SOC single point with band energies (8 atoms, 4×4×4 k-mesh, bands at 6 k-points): 7 s on 4 vCPUs (AMD EPYC).", "Together these used 3.2 vCPU-minutes."]}}